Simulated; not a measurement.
{"formula": "YFeIn", "space_group": "C2/m", "property": "magnetic ground state among collinear orders", "method": {"name": "r²SCAN", "program": "dft", "known_error": "On metals of V to Ni other than oxides and halides in our tests, it told rightly whether a magnet has a net moment or is an antiferromagnet in 82 of 96, made strong magnets' net moments 14% too large on average, and gave moments to 13 of 22 that have no magnetic order. Its competing phases and elements may have used any of our builds. Put on one zero, their energies agreed within 0.13 meV per atom in nine of ten, but about one magnetic run in fifty ended in another state."}, "notes": ["The moments are spins alone, and a site's is that within a sphere whose radius is about 0.4 of its atom's shortest bond.", "r²SCAN puts the magnetic metals Cr, Fe and Co too low in energy beside many of their compounds, so one that has been made can seem unstable, most of all where that element is among its competing phases.", "Plain r²SCAN's moments in the antiferromagnetic metals that we tested were about right where the measured ones are large, but 1 to 2 μB too high where those are about 2 μB or less. Plain r²SCAN also gives moments, small or large, to many metals that have no magnetic order."], "caution": "Some of these results are doubtful; see the notes after them.", "structure": {"cell": {"a": 13.311, "b": 3.754, "c": 5.325, "beta": 100.41}, "sites": [["Y", "4i", 0.1279, 0, 0.3158], ["Fe", "4i", 0.227, 0, 0.8689], ["In", "4i", 0.4215, 0, 0.1993]], "relaxed_in": "r²SCAN", "starting_structure": "a calculated one from the Alexandria database"}, "values": {"magnetic_order": "antiferromagnetic", "kind_of_order_is_decided_in_this_method": true, "net_moment_μB_per_formula_unit": 0.0, "site_moments_μB": {"Y": [0.12, -0.12], "Fe": [2.43, -2.43]}, "list_of_orders": [{"order": "the ground state's order (spins opposed in none of the Fe–Fe pairs at 2.36 Å, none at 4.54 Å and all at 6.37 Å)", "energy_meV_per_magnetic_atom": -14.3}, {"order": "parallel spins", "energy_meV_per_magnetic_atom": 0}, {"order": "spins opposed in none of the Fe–Fe pairs at 2.36 Å, all at 4.54 Å and all at 6.37 Å", "energy_meV_per_magnetic_atom": 7.3}, {"order": "spins opposed in none of the Fe–Fe pairs at 2.36 Å, all at 4.54 Å and none at 6.37 Å", "energy_meV_per_magnetic_atom": 13.1}, {"order": "spins opposed in all of the Fe–Fe pairs at 2.36 Å, none at 4.54 Å and none at 6.37 Å", "energy_meV_per_magnetic_atom": 272}]}, "ground_state": {"method": "r²SCAN", "program": "dft", "energy_above_hull_meV_per_atom": 235}, "notes_on_the_results": {"notes": ["By their coarse meshes of k-points, the list's energies can be several meV off.", "Spins are parallel out to 5.81 Å, and opposed in all of the Fe–Fe pairs at 6.44 Å and in none at 6.52 Å. The spins form alternating (012) layers, 1.1 Å apart.", "This is the lowest state found from 18 collinear starts. The list's distances and energies, per Fe, are from rougher runs with fewer k-points, on the structure relaxed from parallel spins. With the two compared states relaxed and with the full k-points, this state lies 16.5 meV per Fe below parallel spins. The list leaves out further states, from +132 up."]}}